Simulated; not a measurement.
{"material": "amorphous La₄₀Zr₃₁Ti₂₉ oxide", "family": "optical oxide films and glasses", "design": {"base": "La", "second": "Ti", "second_percent": 29, "third": "Zr", "third_percent": 31, "fourth": null, "fourth_percent": 0}, "nominal_atomic_percent": {"La": 14.29, "O": 64.29, "Ti": 10.36, "Zr": 11.07}, "method": "One cell of this glass, which learned potentials quenched from the melt and DFT then relaxed. One cell's values scatter about the glass's. Springs kept the hot anions from pairing. So fast a quench leaves more disorder than a real glass has, and the composition may really crystallise or unmix. VASP then calculated the cells in r²SCAN+rVV10 at one k-point, without spin. A cell counts as relaxed if no force is over 0.15 eV/Å. A learned potential proposes how the ions follow a strain or a field, and directions in which it slides are pinned. That can leave one cell's modulus a fifth too high. The moduli are Voigt's averages, an upper bound. Neighbours are counted within 1.32 times the cation's usual distance to its three nearest anions, and their means are over the cations. The mean bond length averages each kind of bond's median. The formation energy is from the elements' crystals and molecules, whose runs had their own cutoff and k-meshes, with no correction. The electrons' responses are plain r²SCAN's. The spectrum is of independent electrons on a finer mesh, with the empty bands raised by HSE06's shift. Tauc's line is fitted where α is 30,000 to 200,000 per cm, and no gap is given where it ends well below the cells' lowest transitions. The index is at 633 nm, from ε∞ in a finite field, with that spectrum's dispersion.", "check_against_measurements": {"summary": "Against measurements on dense films and bulk glasses of oxides and oxynitrides, this method's mean error, and its root-mean-square error in a change, were: density 1% low and 5% (45 cases); Young's modulus 18% low and 21% (29 cases); index 1% high and 3% (34 cases); dielectric constant κ 3% low and 37% (76 cases); Tauc gap 13% low and 23% (31 cases, and 1 with no value). Over amorphous materials of all sorts, they were 1% high and 2% for 50 bond lengths, and 1% high and 13% for 53 coordination numbers. No formation energy or thermal conductivity was compared.", "properties": {"density": {"bar": "met", "least_change_taken_as_resolved": "12%"}, "Young's modulus": {"bar": "missed, with an error in a change of 21% (23% among films), against a bar of 11% and 64% for predicting no change", "least_change_taken_as_resolved": "26%"}, "refractive index": {"bar": "missed, with an error in a change of 4.1% among films, against a bar of 3.5% and 19% for predicting no change", "least_change_taken_as_resolved": "7%"}, "dielectric constant κ": {"bar": "missed, with an error in a change of 37% (45% among films), against a bar of 15% and 90% for predicting no change", "least_change_taken_as_resolved": "57%"}, "Tauc gap": {"bar": "missed, with an error in a change of 23%, against a bar of 9% and 39% for predicting no change", "least_change_taken_as_resolved": "26%"}, "mean bond length": {"bar": "missed, with an error in a change of 2.7% among films, against a bar of 2% and 22% for predicting no change", "least_change_taken_as_resolved": "4%"}, "mean coordination number": {"bar": "missed, with an error in a change of 13% (15% among films), against a bar of 10% and 69% for predicting no change", "least_change_taken_as_resolved": "17%"}}}, "known_limit": "In the comparison with measurements, five of nine films with much La or Zr had a calculated κ of 1.6 to 1.8 times the measured one, though two of LaLuO₃ had a third too little. So a rise in κ that comes from adding either may not be real.", "atoms_in_the_cell": {"La": 14, "O": 63, "Ti": 10, "Zr": 11}, "density_g_per_cm3": 5.587, "youngs_modulus_gpa": 113.002, "mean_coordination": 6.686, "mean_bond_length_angstrom": 2.269, "formation_energy_ev_per_atom": -3.653, "static_dielectric_constant": 25.533, "refractive_index": 2.184, "tauc_gap_ev": 4.453, "bulk_modulus_gpa": 96.37, "shear_modulus_gpa": 43.31, "electronic_dielectric_constant": 4.59, "hse06_gap_between_levels_at_gamma_ev": 4.444, "failures": [], "structure_from_the_learned_potential": {"cubic_cell_side_angstrom": 10.973, "positions_angstrom": {"La": [[10.685, 2.796, 8.415], [1.55, 0.178, 10.601], [3.703, 2.722, 8.059], [7.988, 8.161, 7.852], [6.574, 0.616, 6.125], [10.242, 5.733, 6.469], [1.02, 8.008, 3.988], [4.545, 4.209, 0.497], [6.564, 0.97, 2.034], [9.772, 2.605, 0.923], [4.395, 2.92, 4.04], [6.492, 4.905, 6.164], [7.13, 8.159, 0.862], [4.978, 10.279, 9.284]], "O": [[5.393, 5.161, 4.061], [5.047, 0.3, 3.773], [0.106, 0.363, 1.476], [4.992, 8.383, 3.93], [10.623, 10.035, 3.693], [8.345, 5.73, 7.737], [8.147, 9.752, 5.423], [4.971, 1.831, 9.96], [8.029, 9.336, 2.849], [5.867, 9.3, 7.075], [5.261, 2.753, 2.002], [2.915, 8.023, 2.032], [6.861, 2.529, 4.672], [4.205, 7.919, 9.878], [8.675, 3.282, 9.266], [1.92, 4.1, 4.788], [8.816, 1.362, 6.147], [2.511, 6.707, 8.215], [1.793, 3.26, 9.862], [3.302, 9.801, 0.222], [2.878, 6.535, 4.406], [3.882, 4.889, 9.238], [2.504, 1.514, 4.762], [6.647, 4.035, 10.555], [3.165, 4.787, 2.368], [2.345, 10.052, 4.012], [4.125, 4.039, 6.231], [6.922, 7.368, 5.573], [8.528, 4.698, 5.187], [9.047, 9.884, 0.499], [10.411, 1.017, 9.857], [4.313, 0.697, 6.987], [1.146, 8.638, 10.349], [0.762, 9.803, 6.287], [10.387, 7.333, 1.492], [9.452, 5.082, 0.496], [9.686, 7.614, 4.993], [6.285, 6.349, 9.078], [1.142, 7.06, 6.159], [2.401, 10.201, 8.389], [10.584, 7.756, 8.382], [9.208, 3.843, 2.756], [10.886, 5.248, 9.229], [1.649, 4.357, 7.402], [2.816, 0.634, 1.919], [7.806, 1.42, 10.949], [9.328, 10.203, 7.872], [7.03, 0.717, 8.559], [10.49, 3.402, 6.083], [8.843, 1.098, 2.723], [7.097, 9.351, 9.703], [0.967, 2.847, 2.428], [0.176, 5.668, 3.281], [10.92, 1.425, 4.688], [6.178, 3.121, 7.85], [8.063, 6.706, 2.845], [8.658, 7.147, 10.143], [4.675, 6.62, 6.803], [3.356, 8.888, 6.258], [5.267, 6.439, 1.223], [1.826, 6.201, 10.826], [1.51, 1.579, 7.117], [5.622, 9.944, 1.295]], "Ti": [[1.124, 2.574, 5.621], [1.508, 4.438, 3.031], [9.471, 10.395, 2.254], [2.774, 8.043, 0.171], [8.106, 8.062, 4.33], [9.504, 5.762, 2.262], [1.781, 5.05, 9.323], [5.037, 8.251, 5.844], [6.715, 2.403, 9.442], [4.546, 6.53, 8.749]], "Zr": [[3.976, 9.999, 2.545], [2.802, 5.676, 6.221], [4.441, 6.516, 3.049], [8.063, 5.194, 9.689], [2.651, 10.819, 6.173], [9.859, 10.651, 5.882], [8.605, 10.896, 9.718], [1.233, 0.652, 3.169], [1.383, 8.437, 7.808], [8.894, 2.874, 4.585], [10.679, 7.019, 10.487]]}}, "structure_relaxed_by_dft": {"cubic_cell_side_angstrom": 10.964, "positions_angstrom": {"La": [[10.632, 2.779, 8.358], [1.578, 0.258, 10.566], [3.686, 2.716, 8.053], [7.985, 8.132, 7.854], [6.593, 0.646, 6.198], [10.235, 5.747, 6.435], [1.027, 8.005, 3.971], [4.552, 4.165, 0.506], [6.604, 0.926, 2.107], [9.725, 2.61, 0.897], [4.408, 2.896, 4.04], [6.489, 4.908, 6.176], [7.128, 8.142, 0.867], [4.986, 10.272, 9.323]], "O": [[5.398, 5.17, 4.071], [5.016, 0.293, 3.771], [0.11, 0.417, 1.443], [4.996, 8.369, 3.923], [10.639, 10.036, 3.644], [8.352, 5.693, 7.725], [8.105, 9.814, 5.364], [4.936, 1.845, 9.954], [8.031, 9.355, 2.812], [5.842, 9.302, 7.095], [5.302, 2.724, 2.014], [2.914, 8.012, 2.021], [6.873, 2.477, 4.661], [4.203, 7.897, 9.891], [8.649, 3.242, 9.283], [1.944, 4.096, 4.801], [8.855, 1.392, 6.209], [2.499, 6.692, 8.21], [1.756, 3.21, 9.839], [3.282, 9.805, 0.217], [2.857, 6.498, 4.369], [3.867, 4.872, 9.247], [2.5, 1.511, 4.751], [6.636, 4.026, 10.548], [3.193, 4.763, 2.366], [2.344, 10.05, 3.993], [4.139, 4.04, 6.238], [6.92, 7.389, 5.592], [8.511, 4.684, 5.172], [9.089, 9.843, 0.47], [10.402, 1.015, 9.832], [4.305, 0.709, 6.953], [1.129, 8.64, 10.322], [0.747, 9.799, 6.291], [10.383, 7.322, 1.497], [9.423, 5.08, 0.505], [9.66, 7.685, 5.023], [6.274, 6.311, 9.021], [1.15, 7.06, 6.143], [2.418, 10.198, 8.376], [10.564, 7.74, 8.363], [9.225, 3.853, 2.761], [10.85, 5.22, 9.212], [1.651, 4.352, 7.406], [2.811, 0.657, 1.905], [7.79, 1.389, 0.003], [9.289, 10.186, 7.847], [7.014, 0.704, 8.591], [10.503, 3.419, 6.031], [8.881, 1.111, 2.731], [7.094, 9.326, 9.702], [0.973, 2.875, 2.495], [0.167, 5.682, 3.318], [10.908, 1.402, 4.696], [6.188, 3.083, 7.836], [8.066, 6.726, 2.867], [8.632, 7.13, 10.132], [4.659, 6.627, 6.794], [3.338, 8.869, 6.234], [5.296, 6.429, 1.222], [1.795, 6.19, 10.807], [1.505, 1.575, 7.112], [5.614, 9.946, 1.277]], "Ti": [[1.135, 2.564, 5.606], [1.527, 4.472, 3.056], [9.493, 10.39, 2.218], [2.746, 8.055, 0.165], [8.083, 8.097, 4.328], [9.491, 5.759, 2.271], [1.744, 5.013, 9.32], [5.036, 8.252, 5.848], [6.696, 2.397, 9.448], [4.525, 6.515, 8.749]], "Zr": [[3.962, 10.002, 2.528], [2.796, 5.669, 6.207], [4.451, 6.508, 3.038], [8.058, 5.178, 9.675], [2.646, 10.807, 6.17], [9.851, 10.65, 5.868], [8.606, 10.871, 9.716], [1.229, 0.663, 3.156], [1.38, 8.433, 7.807], [8.9, 2.86, 4.573], [10.664, 7.019, 10.473]]}}, "run_times": ["melt and quench on the learned potential PET-MAD-S 1.6 (with VASP's single points, to correct its pressure), 6 runs (98 to 101 atoms): 9,253 to 28,513 s each on 4 vCPUs (AMD EPYC).", "r²SCAN+rVV10 relaxation in VASP, 6 runs (98 to 101 atoms): 583 to 2,327 s each on 16 vCPUs (AMD EPYC, Intel Xeon).", "r²SCAN response to a field in VASP, 4 runs (98 to 101 atoms): 2,207 to 5,908 s each on 16 vCPUs (AMD EPYC).", "r²SCAN+rVV10 force constants in VASP, 4 runs (98 to 101 atoms): 856 to 2,237 s each on 16 vCPUs (AMD EPYC, Intel Xeon).", "r²SCAN+rVV10 elastic constants in VASP, 6 runs (98 to 101 atoms): 1,420 to 4,365 s each on 16 vCPUs (AMD EPYC, Intel Xeon).", "HSE06 levels in VASP, 4 runs (98 to 101 atoms): 242 to 692 s each on 16 vCPUs (AMD EPYC, Intel Xeon).", "r²SCAN optical spectrum in VASP, 4 runs (98 to 101 atoms): 694 to 1,400 s each on 16 vCPUs (AMD EPYC, Intel Xeon)."]}